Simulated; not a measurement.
{"defect": "interstitial O", "place": "5.6 Å into the amorphous SiO₂ from interface 2, Si(111) under SiO₂", "stack": "SiO₂ on Si(111)", "series": ["interstitial O in a stack of SiO₂ on Si(111), by its depth at interface 1, Si(111) under SiO₂"], "model": "The clean cell has 273 atoms and is 11.5 × 13.3 Å in the plane. It repeats 18 Å of Si and 12 Å of amorphous SiO₂, with no vacuum. In the plane the Si has r²SCAN's lattice constant (a = 5.444 Å). The film is one small, fully bonded network of about 2.3 g/cm³, which stands in for the glass. The channel's atoms with one, two and three bonds to O number 10, 1 and 0 at interface 1, and 10, 0 and 0 at interface 2. The cell is one of 48 networks that were annealed by switching bonds under a model of springs, with six H atoms on chosen sorts of site. The learned potential PET-MAD relaxed the lowest, and r²SCAN chose among eight for a low energy, a clean gap, a small field in the channel and a usual density. The cell was aged until 47 anneals and pushes with PET-MAD proposed nothing that r²SCAN put 0.01 eV lower. r²SCAN then relaxed its atoms and its period. A real interface has many local structures, and this is only one.", "method": "Plane-wave PAW DFT in our DFT code, with waves that fade out about a cutoff of 510 eV and end at 561, the one k-point (¼, ¼, ¼) and 0.01 eV of Gaussian smearing. The meta-GGA r²SCAN and the screened hybrid HSE06 each relaxed all the atoms, at a fixed lattice. The learned potential PET-MAD, which knows no charge, relaxed 105 starts near this site and proposed 32 forms. Rough neutral single points, and then the relaxed states' orbitals, suggested which charges could be stable with the Fermi level between about -1.6 and 2.7 eV on HSE06's scale below. No charge past ±4 was tried, nor past ±2 in a cell that differs from the clean one only by an O atom or an added H. r²SCAN relaxed the likeliest forms, and some that were built by rule, with the charge +2, +1, 0, −1 or −2. In each charge that it held, it also relaxed any new form among the lowest two that another learned potential found from those forms and 32 or more distortions. That search had two rounds, whose starts and forms are counted together, repeats included. The second had more and other distortions, and handed up to twice as many forms to r²SCAN. HSE06 relaxed the lowest of them and further starts, with the charge +1, 0, −1 or −2. Each charge's lowest state was then solved again, in every functional, with a free spin and a search for lower electronic states. A charge counts only if it stays at the defect. Its periodic images are removed by this study's own solution of Komsa and Pasquarello's model, with a Gaussian charge and a fitted dipole between layers of calculated permittivity, lined up at the far atoms. As a check, HSE06 relaxed each state again in a cell of twice the area, without that search. A layer's band edges are calculated apart, in the same functional on a k-mesh, and lined up by the potential at its inner atoms. They are the bulk material's, and lack a thin layer's confinement, though a monolayer's are those of the lone sheet. A crystal's have r²SCAN's shift from spin–orbit coupling, which nothing else has, and a glass's lie in the tails of its bands. No energy has vibrations or temperature.", "known_errors": "Against 10 measured levels of dangling bonds at Si and SiC under SiO₂, HSE06 was 0.58 eV off on average (28% of the gap). That failed our check, as it did no better between like cases than predicting no change. On Si its +1/0 levels were on average 0.31 eV too low (28%), and its 0/−1 levels 0.13 eV too high (12%). On SiC those of a C adatom over a second-layer C, which may not be the measured centre, were 2.01 eV too high (62%). Against 46 measured levels of main-group defects in bulk crystals, placed in the middle of such stacks' channels, HSE06 gave a value for 43, and was 0.13 eV off on average (7% of the gap). That missed our marks, but beat predicting no change between like cases. Against 24 measured levels of transition metals placed likewise, HSE06 was 0.18 eV off on average (13% of the gap). That passed our check. Against 9 measured levels in insulators, which are less surely assigned, HSE06 gave a value for 7, and was 0.54 eV off on average (8% of the insulator's calculated gap), mostly too low. That missed our marks, but beat predicting no change between like cases. Against 36 measured valence offsets at insulators, HSE06 was 0.73 eV off on average (36% of their size), mostly too low. That missed our marks, but beat predicting no change between like cases. HSE06's isotropic hyperfine couplings were a median of 22% from 9 measured ones. That missed our marks, but beat predicting no change between like cases. This stack's HSE06 barrier for holes from Si into amorphous SiO₂, as a mean over its interfaces, is 0.90 eV (20%) under the median of 4 laboratories' measurements. This stack's HSE06 barrier for electrons from the valence edge of Si into amorphous SiO₂, as a mean over its interfaces, is 0.34 eV (8%) under the median of 2 laboratories' measurements. A 4×4 k-mesh moved r²SCAN's formation energies of seven defects by up to 0.03 eV (about 1%) in a stack on Si that is 12 Å wide, and a Si vacancy's by 0.18 eV (about 5%) in one of 11 Å. The search for forms had one round unless the method says two, and it can miss a lower one, above all in a glass. After one round, a harder search put some charge over 0.1 eV lower in r²SCAN in 18 of 70 random defects, by 0.55 eV on average (19% of those formation energies) and up to 1.3. After two, a third round did so in 8 of 50 others, by 0.47 eV on average (23% of those formation energies) and up to 1.0. A state with fewer than two unpaired electrons had our DFT code's light search for lower electronic states, and its standard one lowered none of 180 such states. In 139 defects, VASP's r²SCAN levels on the same structures differed by 0.02 eV on average (0.8% of the first layer's HSE06 gap).", "notes": ["In HSE06's charge 0, −1 and −2 the added atom has displaced one of the stack's own, which leaves O261 as the interstitial. ", "The defect may have further levels in its own layer's wider gap, since a charge whose orbital lies in the bands of Si can't be kept on it here.", "In charge −2 it lies 4.1 Å into the amorphous SiO₂ from interface 2, Si(111) under SiO₂.", "At a level outside the gap of Si, one of the two charges would in time give its carrier to those bands. It stays at the defect here, since this thin cell's gap is wider or its own atoms hold it."], "conventions": "Edges, levels and orbitals count from each functional's own valence edge of Si, where that layer comes nearest to the defect. A formation energy has the Fermi level there, and exchanges atoms with O₂ molecules. Atoms keep their numbers in the clean stack. The near atoms' places count from the defect's centre, with z across the layers. Each is at its periodic image nearest that, so a bond may cross the cell's edge. An IAO charge is an atom's charge in our DFT code's intrinsic atomic orbitals. A distortion includes any shift of whole layers against each other, which so small a cell can exaggerate.", "band_edges_eV": {"HSE06": {"Si": {"valence": 0.0, "conduction": 1.13}, "amorphous SiO₂": {"valence": -3.56, "conduction": 3.91}}, "HISS": {"Si": {"valence": 0.0, "conduction": 1.41}, "amorphous SiO₂": {"valence": -4.06, "conduction": 4.48}}, "TASK": {"Si": {"valence": 0.0, "conduction": 1.0}, "amorphous SiO₂": {"valence": -3.32, "conduction": 5.17}}, "r²SCAN": {"Si": {"valence": 0.0, "conduction": 0.76}, "amorphous SiO₂": {"valence": -2.98, "conduction": 3.38}}, "G₀W₀ from HSE06, in the bulk crystal, on HSE06's scale, with no like correction to the defect's levels": {"known_error": "G₀W₀'s edges aren't shown to be better than the hybrids'. It has no vertex terms or vibrations, its gap of Si is 1.41 eV, or 26% over the 1.12 measured at room temperature, and a start from r²SCAN made seven crystals' gaps 6 to 15% narrower.", "Si": {"valence": -0.55, "conduction": 0.86}}}, "lowest held charges as the Fermi level rises through the gap of Si": {"HSE06": ["0", "−2"], "HISS": ["0", "−2"], "TASK": ["−2"], "r²SCAN": ["−2"]}, "charge_transition_levels": [{"charges": "0/−1", "eV": {"HSE06": 0.28, "HISS": 0.41, "TASK": -0.5, "r²SCAN": -0.21}, "against Si": {"in the gap": ["HSE06", "HISS"], "under the valence edge": ["TASK", "r²SCAN"]}, "in_HSE06": {"both_charges_can_be_the_lowest": false, "mass_weighted_distortion_angstrom_root_u": 6.7, "note": "The two charges differ in their bonds, so the distortion and any relaxation energy include that rebonding, which may have a barrier.", "from the edges of Si, eV": {"over_valence": 0.28, "under_conduction": 0.85}, "from the edges of amorphous SiO₂, eV": {"over_valence": 3.83, "under_conduction": 3.64}, "eV in a cell of twice the area": 0.3}}, {"charges": "0/−2", "eV": {"HSE06": 0.07, "HISS": 0.27, "TASK": -0.46, "r²SCAN": -0.29}, "against Si": {"in the gap": ["HSE06", "HISS"], "under the valence edge": ["TASK", "r²SCAN"]}, "in_HSE06": {"both_charges_can_be_the_lowest": true, "mass_weighted_distortion_angstrom_root_u": 18.1, "note": "The two charges differ in their bonds, so the distortion and any relaxation energy include that rebonding, which may have a barrier.", "from the edges of Si, eV": {"over_valence": 0.07, "under_conduction": 1.06}, "from the edges of amorphous SiO₂, eV": {"over_valence": 3.63, "under_conduction": 3.84}, "eV in a cell of twice the area": 0.05}}, {"charges": "−1/−2", "eV": {"HSE06": -0.14, "HISS": 0.12, "TASK": -0.43, "r²SCAN": -0.37}, "against Si": {"under the valence edge": ["HSE06", "TASK", "r²SCAN"], "in the gap": ["HISS"]}, "in_HSE06": {"both_charges_can_be_the_lowest": false, "mass_weighted_distortion_angstrom_root_u": 15.7, "note": "The two charges differ in their bonds, so the distortion and any relaxation energy include that rebonding, which may have a barrier.", "from the edges of Si, eV": {"over_valence": -0.14, "under_conduction": 1.26}, "from the edges of amorphous SiO₂, eV": {"over_valence": 3.42, "under_conduction": 4.05}, "eV in a cell of twice the area": -0.19}}], "U = E(q+1) + E(q−1) − 2E(q), in eV, by q": {"−1": {"HSE06": -0.41, "HISS": -0.29, "TASK": 0.07, "r²SCAN": -0.16}}, "charge_states": [{"charge": "0", "formation_energy_eV": {"HSE06": 1.46, "HISS": 1.46, "r²SCAN": 1.35}, "in_HSE06": {"net_spin_moment_mu_B": 0, "atoms": [{"atom": "O274", "bonds_angstrom": {"Si182": 1.601, "Si184": 1.632}, "bond_angles_degrees": [132.6], "iao_charge": -0.91}, {"atom": "Si182", "bonds_angstrom": {"O233": 1.589, "O274": 1.601, "O245": 1.62, "O261": 1.666}, "bond_angles_degrees": [104.0, 104.3, 108.4, 109.3, 113.8, 116.3], "iao_charge": 1.84, "iao_charge_in_the_clean_stack": 1.83}, {"atom": "O249", "bonds_angstrom": {"O261": 1.449, "Si189": 1.66}, "bond_angles_degrees": [107.8], "iao_charge": -0.5, "iao_charge_in_the_clean_stack": -0.93}, {"atom": "Si184", "bonds_angstrom": {"O246": 1.609, "O255": 1.617, "O274": 1.632, "O257": 1.633}, "bond_angles_degrees": [101.8, 103.8, 105.7, 111.2, 115.1, 119.6], "iao_charge": 1.85, "iao_charge_in_the_clean_stack": 1.85}, {"atom": "O261", "bonds_angstrom": {"O249": 1.449, "Si182": 1.666}, "bond_angles_degrees": [101.3], "iao_charge": -0.48, "iao_charge_in_the_clean_stack": -0.91}], "new_bonds_angstrom": {"Si182–O274": 1.6, "Si184–O274": 1.63, "O249–O261": 1.45}, "broken_bonds_angstrom": {"Si182–O249": 2.41, "Si184–O261": 3.57}, "largest_move_of_a_host_atom_angstrom": {"within 5 Å": 2.05, "beyond": 0.41}, "included_correction_for_periodic_images_eV": 0.0, "near_atoms_angstrom": {"O274": [0.0, 0.0, 0.0], "Si182": [-0.36, -1.34, 0.8], "Si184": [-0.74, 0.78, -1.23], "O233": [-0.92, -2.32, -0.32], "O255": [-1.2, 2.16, -0.51], "O261": [-1.61, -0.9, 1.79], "O246": [0.38, 0.95, -2.37], "O245": [0.87, -2.06, 1.57], "O257": [-1.99, 0.07, -2.0], "Si173": [-1.49, 3.11, 0.76], "O231": [-0.22, 3.28, 1.76], "O249": [-2.14, -2.19, 2.17], "O248": [2.47, 2.29, -1.66], "Si155": [1.41, 2.08, -2.84], "Si179": [-2.35, -2.9, -0.78], "O195": [-2.73, 2.6, 1.65], "O250": [-3.61, -1.99, -0.32], "Si189": [-1.93, -2.37, 3.81]}}, "change of HSE06's formation energy in a cell of twice the area, eV": 0.0, "higher_forms_without_the_electronic_search": {"r²SCAN": [{"eV_higher": 0.03, "net_spin_moment_mu_B": 0, "new_bonds_angstrom": {"Si184–O274": 1.67, "O261–O274": 1.49}, "broken_bonds_angstrom": {"Si184–O261": 2.54}}, {"eV_higher": 0.21, "net_spin_moment_mu_B": 0, "new_bonds_angstrom": {"Si163–O274": 1.66, "O245–O274": 1.46}, "broken_bonds_angstrom": {"Si163–O245": 2.55}}, {"eV_higher": 0.31, "net_spin_moment_mu_B": 0, "new_bonds_angstrom": {"Si184–O274": 1.65, "O246–O274": 1.47}, "broken_bonds_angstrom": {"Si184–O246": 2.59}}, {"eV_higher": 0.44, "net_spin_moment_mu_B": 0, "new_bonds_angstrom": {"Si182–O274": 1.65, "O261–O274": 1.47}, "broken_bonds_angstrom": {"Si182–O261": 2.3}}]}}, {"charge": "−1", "formation_energy_eV": {"HSE06": 1.73, "HISS": 1.87, "r²SCAN": 1.14}, "in_HSE06": {"net_spin_moment_mu_B": 1, "atoms": [{"atom": "O274", "bonds_angstrom": {"Si184": 1.596, "Si182": 1.748}, "bond_angles_degrees": [125.5], "iao_charge": -0.89}, {"atom": "O261", "bonds_angstrom": {"Si182": 1.66}, "iao_charge": -0.57, "iao_charge_in_the_clean_stack": -0.91}, {"atom": "Si184", "bonds_angstrom": {"O274": 1.596, "O246": 1.628, "O255": 1.63, "O257": 1.657}, "bond_angles_degrees": [101.2, 106.5, 106.6, 107.1, 112.2, 123.3], "iao_charge": 1.83, "iao_charge_in_the_clean_stack": 1.85}], "new_bonds_angstrom": {"Si182–O274": 1.75, "Si184–O274": 1.6}, "broken_bonds_angstrom": {"Si184–O261": 3.1}, "largest_move_of_a_host_atom_angstrom": {"within 5 Å": 1.57, "beyond": 0.25}, "hirshfeld_spins": {"O261": 0.81}, "hyperfine_couplings_MHz": [{"atom": "O261", "isotope": "O-17", "isotropic": -42.5, "principal_values": [-311.0, 90.2, 93.3]}, {"atom": "O274", "isotope": "O-17", "isotropic": -27.7, "principal_values": [-65.6, -8.8, -8.6]}, {"atom": "Si182", "isotope": "Si-29", "isotropic": 43.7, "principal_values": [41.7, 44.5, 44.9]}, {"atom": "O249", "isotope": "O-17", "isotropic": -9.5, "principal_values": [-29.8, 0.5, 0.7]}], "localised_orbitals": [{"eV": -1.85, "spin": "up", "filling": 1.0, "share_on_the_near_atoms": 0.52, "largest_shares": {"O274": 0.23, "O233": 0.11, "O261": 0.06, "O249": 0.06}}], "included_correction_for_periodic_images_eV": 0.16, "near_atoms_angstrom": {"O274": [0.15, -0.19, -0.12], "Si184": [-0.66, 0.64, -1.22], "Si182": [-0.56, -1.31, 1.02], "O261": [-0.99, 0.08, 1.82], "O255": [-1.14, 2.02, -0.5], "O233": [-1.09, -2.14, -0.3], "O246": [0.38, 0.91, -2.44], "O245": [0.81, -2.11, 1.58], "O257": [-1.97, 0.03, -2.03], "Si173": [-1.47, 3.0, 0.73], "O249": [-1.79, -2.15, 2.02], "O231": [-0.23, 3.29, 1.75], "O248": [2.45, 2.31, -1.66], "Si155": [1.37, 2.09, -2.83], "Si179": [-2.41, -2.87, -0.76], "O195": [-2.74, 2.58, 1.63], "O250": [-3.76, -2.04, -0.38]}}, "change of HSE06's formation energy in a cell of twice the area, eV": 0.03, "higher_forms_without_the_electronic_search": {"r²SCAN": [{"eV_higher": 0.36, "net_spin_moment_mu_B": 1, "new_bonds_angstrom": {"Si182–O274": 1.8, "Si184–O274": 1.7}}, {"eV_higher": 0.51, "net_spin_moment_mu_B": 1, "new_bonds_angstrom": {"Si184–O274": 1.65}}]}}, {"charge": "−2", "formation_energy_eV": {"HSE06": 1.6, "HISS": 1.99, "r²SCAN": 0.78}, "in_HSE06": {"net_spin_moment_mu_B": 0, "atoms": [{"atom": "O274", "bonds_angstrom": {"Si182": 1.602, "Si184": 1.741}, "bond_angles_degrees": [133.0], "iao_charge": -0.93}, {"atom": "Si182", "bonds_angstrom": {"O261": 1.601, "O274": 1.602, "O245": 1.657, "O249": 1.681}, "bond_angles_degrees": [103.0, 104.4, 109.5, 110.6, 111.3, 117.7], "iao_charge": 1.79, "iao_charge_in_the_clean_stack": 1.83}, {"atom": "O233", "bonds_angstrom": {"Si179": 1.587, "Si184": 1.7}, "bond_angles_degrees": [139.9], "iao_charge": -0.93, "iao_charge_in_the_clean_stack": -0.94}, {"atom": "Si184", "bonds_angstrom": {"O246": 1.682, "O255": 1.696, "O233": 1.7, "O274": 1.741, "O257": 1.786}, "iao_charge": 1.79, "iao_charge_in_the_clean_stack": 1.85}, {"atom": "O261", "bonds_angstrom": {"Si182": 1.601, "Si169": 1.734}, "bond_angles_degrees": [134.9], "iao_charge": -0.95, "iao_charge_in_the_clean_stack": -0.91}], "new_bonds_angstrom": {"Si169–O261": 1.73, "Si182–O274": 1.6, "Si184–O233": 1.7, "Si184–O274": 1.74}, "broken_bonds_angstrom": {"Si182–O233": 2.76, "Si184–O261": 4.28}, "largest_move_of_a_host_atom_angstrom": {"within 5 Å": 3.09, "beyond": 0.67}, "included_correction_for_periodic_images_eV": 0.53, "near_atoms_angstrom": {"O274": [0.08, 0.15, 0.73], "Si184": [-0.79, 0.29, -0.77], "O233": [-1.11, -1.37, -0.55], "O246": [0.47, 0.65, -1.83], "Si182": [0.05, -0.93, 1.91], "O255": [-1.41, 1.78, -0.26], "O257": [-1.98, 0.2, -2.1], "O245": [1.07, -2.2, 1.6], "O249": [-1.41, -1.69, 2.24], "O261": [0.45, -0.22, 3.29], "Si155": [1.21, 1.86, -2.54], "Si173": [-1.49, 2.96, 0.81], "Si179": [-2.27, -2.42, -0.78], "O231": [-0.21, 3.2, 1.81], "O248": [2.5, 2.27, -1.66], "O250": [-3.71, -1.81, -0.33], "O195": [-2.77, 2.74, 1.77], "Si169": [0.43, -0.68, 4.96]}}, "change of HSE06's formation energy in a cell of twice the area, eV": -0.03, "higher_forms_without_the_electronic_search": {"r²SCAN": [{"eV_higher": 0.23, "net_spin_moment_mu_B": 0, "new_bonds_angstrom": {"Si178–O274": 1.63, "Si182–O274": 1.61}, "broken_bonds_angstrom": {"Si178–O217": 2.91, "Si182–O249": 3.56}}, {"eV_higher": 1.5, "net_spin_moment_mu_B": 0, "new_bonds_angstrom": {"Si182–O274": 1.73, "Si184–O274": 1.67}}, {"eV_higher": 1.65, "net_spin_moment_mu_B": 0, "new_bonds_angstrom": {"H153–O274": 0.97, "Si187–O274": 1.7}, "broken_bonds_angstrom": {"O152–H153": 2.02}}, {"eV_higher": 1.74, "net_spin_moment_mu_B": 0, "new_bonds_angstrom": {"Si182–O274": 1.79, "Si184–O274": 1.58}, "broken_bonds_angstrom": {"Si184–O261": 3.11}}]}}], "to_add_to_HSE06's_formation_energies_eV": {"with O from amorphous SiO₂ that is in equilibrium with the element Si": 4.29}, "charges_tried_and_not_held": {"HSE06": {"+1": "a hole lay in the stack's own filled states, wholly or in part"}, "r²SCAN": {"+2": "a hole lay in the stack's own filled states, wholly or in part", "+1": "a hole lay in the stack's own filled states, wholly or in part"}}, "agreement_of_the_functionals": {"formation_energies_of_one_sign": "3 of 3"}, "run_times": ["r²SCAN relaxation in our DFT code, 27 runs (273 to 274 atoms): 68 to 628 s each on 16 vCPUs (AMD EPYC, AMD EPYC 9755, Intel Xeon, Intel Xeon 6975P-C).", "search of the defect's forms with the learned potential PET-MAD, 2 runs (274 atoms): 549 to 1,762 s each on 16 vCPUs (AMD EPYC, Intel Xeon).", "r²SCAN single point with a search for lower states in our DFT code, 6 runs (273 to 274 atoms): 139 to 782 s each on 16 vCPUs (AMD EPYC, Intel Xeon).", "r²SCAN rough single points on the proposed forms in our DFT code, 8 runs (274 atoms): 98 to 199 s each on 16 vCPUs (AMD EPYC, AMD EPYC 9755, Intel Xeon, Intel Xeon 6975P-C).", "relaxations with a learned potential, and not DFT, 6 runs (274 atoms): 6 to 19 s each on one shared H100.", "HSE06 relaxation in our DFT code, 5 runs (273 to 274 atoms): 340 to 3,313 s each on 16 vCPUs (AMD EPYC, Intel Xeon).", "HSE06 single point with a search for lower states in our DFT code (273 atoms): 35 s on one H200.", "HSE06 relaxation in our DFT code, 4 runs (274 to 547 atoms): 27 to 107 s each on one H100.", "HSE06 single point with a search for lower states in our DFT code, 3 runs (274 atoms): 36 to 42 s each on one H100.", "HISS single point with a search for lower states in our DFT code, 3 runs (274 atoms): 51 to 60 s each on one H100.", "HISS single point with a search for lower states in our DFT code (273 atoms): 85 s on one H200.", "TASK single point with a search for lower states in our DFT code, 3 runs (274 atoms): 12 to 15 s each on one H100.", "TASK single point with a search for lower states in our DFT code (273 atoms): 125 s on 16 vCPUs (AMD EPYC).", "r²SCAN relaxation in our DFT code (273 atoms): 20 s on one H100.", "HSE06 relaxation in our DFT code (546 atoms): 43 s on one H200."]}